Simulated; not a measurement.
{"formula": "Ti6CoRh5", "space_group": "Cmmm", "property": "relaxed structure and formation energy", "method": {"name": "r²SCAN", "program": "dft", "known_error": "On magnetic metals in our tests, it missed measured formation enthalpies by 0.08 eV per atom and volumes by 2% on average. Its competing phases and elements may have used any of our builds. Put on one zero, their energies agreed within 0.13 meV per atom in nine of ten, but about one magnetic run in fifty ended in another state."}, "notes": ["A learned potential took the relaxation's first steps, and DFT finished it. No distortion of lower symmetry was looked for, except any that an order of spins or orbitals brings, so the crystal may be unstable against one.", "The hull is built from a list of measured and predicted phases of these elements, in the same method. Most of those were relaxed by a learned potential and then loosely by DFT, which in a few left the potential's cell as it was.", "In our tests the cohesive energies of 22 transition metals missed by 0.4 eV per atom on average, and a compound carries its elements' errors in proportion.", "The states at the Fermi level are averaged over about 0.1 eV.", "A label such as Ti1 counts that element's sites, in the structure's order.", "The formation energy is relative to ω-Ti (lower in r²SCAN than its usual form), ferromagnetic fcc Co (lower in r²SCAN than its usual form) and fcc Rh.", "Our list of phases has no other structure of this formula, so none was compared.", "r²SCAN puts the magnetic metals Cr, Fe and Co too low in energy beside many of their compounds, so one that has been made can seem unstable, most of all where that element is among its competing phases. In our tests, the formation energies of CoSb, Co₂P, Zr₂Co, HfCo₂, FeGe, FeSi and Cr₃Si lay about 0.1 to 0.2 eV per atom above measured ones, but those of Pt's alloys with Cr or Fe (CrPt₃, FePt, FePt₃ and Fe₃Pt) lay about as far below.", "r²SCAN can give a metal moments that are too large, or that the real one lacks, and can choose the wrong order."], "structure": {"cell": {"a": 4.236, "b": 12.732, "c": 6.467}, "sites": [["Ti", "4k", 0, 0, 0.2427], ["Ti", "8n", 0, 0.3353, 0.2474], ["Co", "2b", 0.5, 0, 0], ["Rh", "2c", 0.5, 0, 0.5], ["Rh", "4i", 0, 0.1665, 0], ["Rh", "4j", 0, 0.1671, 0.5]], "relaxed_in": "r²SCAN", "before_relaxation": {"source": "a calculated one from the Alexandria database", "space_group": "Cmmm", "cell": {"a": 4.239, "b": 12.714, "c": 6.56}, "sites": [["Ti", "4k", 0, 0, 0.2417], ["Ti", "8n", 0, 0.3367, 0.2465], ["Co", "2b", 0.5, 0, 0], ["Rh", "2c", 0.5, 0, 0.5], ["Rh", "4i", 0, 0.1659, 0], ["Rh", "4j", 0, 0.1674, 0.5]]}}, "values": {"formation_energy_eV_per_atom": -0.721, "energy_above_hull_meV_per_atom": 25, "cohesive_energy_eV_per_atom": 5.72, "band_gap_eV": 0.0, "states_at_fermi_level_per_eV_per_atom": 1.04, "unenhanced_sommerfeld_coefficient_mJ_per_K2_per_mol_of_atoms": 2.46, "density_g_per_cm3": 8.2, "volume_Å3_per_atom": 14.53, "magnetic_order": "antiferromagnetic", "kind_of_order_is_decided_in_this_method": true, "net_moment_μB_per_formula_unit": 0.0, "dimensions_of_bonding": 3, "is_polar": false, "nearest_neighbours_Å": {"Ti–Co": 2.64, "Ti–Rh": 2.64}, "neighbours": {"Ti1": "2 Co at 2.64 Å, 6 Rh (2 at 2.64, 2 at 2.69 and 2 at 2.70 Å) and 6 Ti (4 at 2.98, 1 at 3.14 and 1 at 3.33 Å)", "Ti2": "1 Co at 2.64 Å, 7 Rh at 2.65 to 2.69 Å and 6 Ti at 2.98 to 3.27 Å", "Co": "8 Ti at 2.64 Å and 4 Rh at 3.00 Å", "Rh1": "8 Ti (4 at 2.66 and 4 at 2.69 Å) and 4 Rh at 3.00 Å", "Rh2": "8 Ti (2 at 2.64, 4 at 2.65 and 2 at 2.68 Å), 2 Co at 3.00 Å and 2 Rh at 3.00 Å", "Rh3": "8 Ti (4 at 2.68, 2 at 2.69 and 2 at 2.70 Å) and 4 Rh (2 at 2.99 and 2 at 3.00 Å)"}, "lowest_mixture_of_other_formulas": [{"formula": "TiRh", "space_group": "Cmcm", "share_of_atoms": 0.833, "formation_energy_eV_per_atom": -0.814, "structure_is_by_analogy": true}, {"formula": "TiCo", "space_group": "Pm-3m", "share_of_atoms": 0.167, "formation_energy_eV_per_atom": -0.408, "structure_is_from": "the Materials Project"}], "energy_above_that_mixture_meV_per_atom": 25}, "run_times": {"relaxation_and_ground_state": ["The learned potential PET-OMat, first guess at the structure, which DFT may not use (12 atoms): 11 s on 4 vCPUs (AMD EPYC).", "r²SCAN single point, 3 runs (12 atoms): from 16 s (48 k-points, spin-polarised) to 28 s (240 k-points, spin-polarised, light settings) on 4 vCPUs (AMD EPYC), summing to 62 s.", "r²SCAN single point, 13 runs (spin-polarised): from 7 s (12 atoms, 288 k-points, light settings) to 79 s (24 atoms, 270 k-points) on 16 vCPUs (AMD EPYC), summing to 5.7 min.", "r²SCAN relaxation, 2 runs (spin-polarised): 29 s (12 atoms, 216 k-points, 6 steps) and 72 s (24 atoms, 120 k-points, 5 steps) on 16 vCPUs (AMD EPYC).", "r²SCAN single point with band energies (24 atoms, 270 k-points, bands at 205 k-points, spin-polarised): 2.7 min on 16 vCPUs (AMD EPYC).", "Together these used 2.8 vCPU-hours."]}}